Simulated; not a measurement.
{"material": "amorphous SiO₂/largely crystalline HfO₂ with an oxide layer of 50% Ca and 50% V", "family": "dipole layers between amorphous silica and largely crystalline hafnia", "design": {"dopant": "V", "codopant": "Ca", "share": 50}, "added_cations_1e14_per_cm2": {"Ca": 3.63, "V": 3.63}, "method": "Learned potentials made this structure. NEP89 quenched the two films, and PET-MAD relaxed them, and then, with every mass set to 25 u, melted the middle of the stack at 5000 K, held it at 3200 K for 4.5 ps, cooled it to 1400 K in 9 ps and then to 100 K, and relaxed it. r²SCAN at 500 eV (PAW, Γ point, dipole correction) then relaxed it for up to 12 steps, towards 0.12 eV/Å. Atoms tagged 0 stayed where the potentials put them, and those tagged 2 moved as one body. The undoped stacks' and crystalline oxides' values were calculated beforehand in the DFT code, with the same PAW files. A threshold shift is the vacuum step of a blank, which is the same stack with a layer of HfO₂, less this stack's.", "check_against_measurements": "This method missed its check: for six elements, differences between mean shifts were 0.32 V off, where 0.25 was allowed and predicting no change gives 0.44. That supports a large change's direction, and not its size. The other quantities are unchecked. No measured shift was compared for Ca. No measured shift was compared for V.", "limits": "There is no silicon channel, gate metal or fixed charge, and the layer was put at the interface by hand. The potentials have no explicit long-range electrostatics. PET-MAD's energies favour large dipoles more than r²SCAN's do, so it probably exaggerates differences between layers. The slab's free faces can set its gap. The melt's height is fixed by an assumed volume for each oxide, which the added thickness mostly repeats.", "note": "This is one small glass. Its step scatters from glass to glass by 0.6 to 1.2 V, depending on the layer, so only the mean of many is a prediction. A state's shares are as the DFT code divides it among the atoms, and another division would give other shares.", "zero_of_the_shifts": "The blank only adds HfO₂ to HfO₂, which should shift nothing, yet its vacuum step lies 0.26 ± 0.05 V from that of the stack with no layer, for an unknown cause. So the zero of these shifts is unsure by about that much, and those from the blank were mostly more negative than the measured ones.", "threshold_shift_of_all_cells_V": {"mean": -0.454, "standard_error": 0.074, "cells": 126, "mean_from_the_stack_with_no_layer": -0.197}, "r2SCAN": {"vacuum_step_hafnia_less_silica_eV": 0.066, "slab_gap_eV": 2.013, "highest_filled_state_shares": {"Si": 0.0, "O": 0.96, "Hf": 0.04, "V": 0.0, "Ca": 0.0}, "lowest_empty_state_shares": {"Si": 0.0, "O": 0.26, "Hf": 0.04, "V": 0.7, "Ca": 0.0}, "threshold_shift_V": -1.545, "largest_force_left_eV_per_angstrom": 0.05, "dopants": {"Ca": {"effective_coordination_number": 5.25, "oxygen_bond_angstrom": 2.336, "share_of_its_oxygens_on_Si": 0.37, "share_of_its_oxygens_on_Hf": 0.47}, "V": {"effective_coordination_number": 3.85, "oxygen_bond_angstrom": 1.728, "share_of_its_oxygens_on_Si": 0.12, "share_of_its_oxygens_on_Hf": 0.65}}, "Si_O_Si_bridges": 45, "oxygens_on_one_Si": 6, "O_O_bonds": 0}, "structure_from_the_learned_potentials": {"cell_angstrom": [10.5, 10.5, 29.0], "elements": "Si O Si O O O O O O Si O O Si O O O Si O O O Si O O O Si O O O O O Si O Si Si Si Si Si Si O O O O O Si Si O O O Si O O Si O Si Si O O Si O Si O O O O Si O O O O O Si O O Hf O O O O O O O O Hf Hf O Hf O O Hf O O O O O O O O O Hf Hf Hf Hf Hf Hf Hf O Hf O O O O O Hf Hf Hf Hf O O O Hf O O O Hf O O O Hf O O O O O Hf Hf O O O O Hf O Hf O O V O O O O V Ca Ca O O O O O Ca O V V O O Ca O O", "tags": "0010100110000100011111110000010100001110001101101101011001100100011011102112212211121121212121122212121112211112112122112222112222121221121212211111111111111111111111", "positions_angstrom": [[4.132, 8.754, 5.845], [2.688, 8.373, 5.143], [8.372, 9.687, 11.467], [7.721, 10.191, 6.206], [6.986, 9.552, 10.611], [3.812, 10.216, 6.453], [1.936, 1.716, 5.964], [4.402, 2.867, 10.166], [2.717, 1.092, 10.884], [5.612, 3.394, 6.557], [0.353, 2.418, 8.053], [10.269, 0.332, 6.559], [8.254, 7.881, 8.38], [9.664, 2.922, 10.21], [8.756, 3.938, 7.816], [3.432, 5.638, 8.263], [9.342, 2.672, 8.647], [3.279, 6.394, 12.001], [1.588, 9.369, 11.645], [6.909, 2.317, 10.468], [4.258, 7.428, 11.244], [6.576, 4.793, 10.25], [9.513, 3.333, 12.797], [1.249, 7.216, 9.972], [0.407, 1.832, 6.515], [3.043, 1.366, 8.233], [9.001, 9.326, 8.363], [4.945, 4.82, 6.134], [0.233, 7.231, 5.465], [9.744, 9.214, 10.733], [9.237, 6.753, 5.903], [3.746, 7.589, 9.716], [8.638, 3.799, 6.189], [2.546, 6.866, 8.888], [3.883, 5.871, 6.708], [1.753, 7.31, 5.99], [0.569, 8.245, 11.072], [6.988, 1.739, 11.994], [4.862, 0.252, 9.698], [9.83, 2.774, 5.688], [2.514, 5.866, 5.813], [5.71, 3.415, 8.161], [0.524, 1.41, 12.074], [1.856, 0.432, 12.077], [7.04, 8.724, 5.987], [6.749, 2.713, 13.215], [8.243, 8.7, 12.747], [8.46, 1.379, 8.169], [5.9, 3.391, 9.76], [8.316, 0.728, 12.058], [4.424, 7.41, 6.733], [9.022, 7.289, 12.965], [5.634, 8.903, 5.183], [7.107, 6.202, 10.849], [0.013, 2.963, 11.628], [9.16, 6.843, 7.526], [8.917, 5.226, 5.475], [3.73, 1.432, 9.703], [7.935, 7.106, 9.783], [3.354, 1.25, 6.664], [6.888, 8.104, 7.509], [10.474, 7.276, 12.247], [7.098, 3.296, 5.892], [4.581, 2.198, 6.153], [8.854, 0.055, 7.319], [2.591, 0.533, 13.518], [5.687, 0.7, 12.165], [1.863, 7.658, 7.61], [8.081, 6.105, 12.219], [5.775, 6.889, 11.379], [5.476, 10.048, 11.014], [8.114, 7.74, 5.24], [9.146, 1.438, 23.802], [1.572, 4.834, 18.697], [2.852, 5.136, 20.192], [6.337, 1.436, 23.853], [9.147, 4.94, 23.8], [8.146, 6.415, 18.107], [1.407, 3.187, 22.041], [3.902, 8.436, 23.804], [2.68, 8.34, 20.112], [5.754, 6.239, 18.473], [1.744, 1.416, 18.174], [10.441, 10.185, 23.429], [6.191, 9.198, 16.782], [4.05, 6.7, 19.582], [3.897, 1.443, 23.798], [8.797, 8.833, 17.644], [7.775, 1.437, 22.33], [5.147, 8.527, 19.42], [3.938, 6.686, 21.844], [0.738, 4.564, 16.665], [9.153, 8.438, 23.803], [0.339, 2.88, 18.678], [8.593, 3.805, 17.85], [3.894, 4.94, 23.804], [6.336, 4.936, 23.854], [3.932, 3.194, 21.844], [6.827, 8.006, 18.343], [5.191, 6.687, 23.429], [9.57, 8.803, 15.757], [2.526, 4.938, 22.328], [2.191, 10.071, 15.421], [9.416, 6.574, 19.75], [1.205, 8.54, 18.626], [6.657, 3.187, 22.04], [10.444, 6.687, 23.425], [3.652, 3.78, 13.152], [8.41, 1.462, 20.215], [0.495, 1.764, 16.414], [0.043, 4.88, 20.09], [9.183, 3.186, 21.846], [4.635, 2.269, 17.468], [9.152, 3.331, 19.807], [7.774, 4.937, 22.329], [3.889, 10.152, 19.705], [9.186, 10.186, 21.845], [1.088, 4.938, 23.851], [7.792, 8.435, 20.084], [9.032, 10.107, 19.553], [1.087, 1.436, 23.857], [6.344, 8.438, 23.855], [6.661, 10.186, 22.037], [5.187, 3.187, 23.427], [2.898, 3.19, 18.067], [3.195, 8.564, 15.058], [6.662, 6.688, 22.043], [5.194, 10.185, 23.428], [1.41, 10.188, 22.041], [3.937, 10.184, 21.846], [2.666, 9.969, 18.01], [9.187, 6.688, 21.843], [5.033, 0.948, 18.769], [2.53, 8.438, 22.33], [2.523, 1.438, 22.33], [2.521, 1.162, 20.079], [7.98, 4.934, 20.225], [1.413, 6.689, 22.035], [10.296, 8.454, 20.045], [10.437, 3.186, 23.43], [0.922, 8.527, 16.552], [7.779, 8.437, 22.331], [1.094, 8.436, 23.852], [0.256, 0.015, 18.659], [6.992, 0.197, 16.554], [1.32, 3.963, 11.575], [2.904, 6.473, 17.977], [3.221, 1.267, 16.258], [9.139, 3.249, 15.43], [2.499, 4.854, 12.648], [7.96, 4.427, 13.974], [9.662, 1.396, 14.146], [4.492, 8.978, 11.712], [6.909, 5.091, 16.064], [7.72, 0.587, 17.986], [1.742, 5.358, 13.998], [5.906, 3.706, 18.07], [2.243, 6.724, 15.784], [9.135, 7.141, 14.569], [10.15, 3.268, 16.75], [7.056, 4.927, 17.668], [0.469, 6.623, 18.428], [8.25, 10.416, 15.375], [4.532, 1.81, 13.968], [5.923, 1.486, 15.982], [0.26, 9.961, 14.62]]}, "structure_after_r2SCAN": {"cell_angstrom": [10.5, 10.5, 29.0], "elements": "Si O Si O O O O O O Si O O Si O O O Si O O O Si O O O Si O O O O O Si O Si Si Si Si Si Si O O O O O Si Si O O O Si O O Si O Si Si O O Si O Si O O O O Si O O O O O Si O O Hf O O O O O O O O Hf Hf O Hf O O Hf O O O O O O O O O Hf Hf Hf Hf Hf Hf Hf O Hf O O O O O Hf Hf Hf Hf O O O Hf O O O Hf O O O Hf O O O O O Hf Hf O O O O Hf O Hf O O V O O O O V Ca Ca O O O O O Ca O V V O O Ca O O", "tags": "0010100110000100011111110000010100001110001101101101011001100100011011102112212211121121212121122212121112211112112122112222112222121221121212211111111111111111111111", "positions_angstrom": [[4.132, 8.754, 5.845], [2.688, 8.373, 5.143], [8.338, 9.57, 11.435], [7.721, 10.191, 6.206], [6.958, 9.449, 10.565], [3.812, 10.216, 6.453], [1.936, 1.716, 5.964], [4.409, 2.78, 10.164], [2.719, 0.992, 10.865], [5.612, 3.394, 6.557], [0.353, 2.418, 8.053], [10.269, 0.332, 6.559], [8.254, 7.881, 8.38], [9.617, 2.89, 10.207], [8.756, 3.938, 7.816], [3.432, 5.638, 8.263], [9.342, 2.672, 8.647], [3.272, 6.266, 11.887], [1.571, 9.256, 11.559], [6.906, 2.202, 10.402], [4.243, 7.356, 11.208], [6.574, 4.699, 10.216], [9.574, 3.247, 12.794], [1.236, 7.112, 9.938], [0.407, 1.832, 6.515], [3.043, 1.366, 8.233], [9.001, 9.326, 8.363], [4.945, 4.82, 6.134], [0.233, 7.231, 5.465], [9.71, 9.1, 10.7], [9.237, 6.753, 5.903], [3.726, 7.628, 9.692], [8.638, 3.799, 6.189], [2.546, 6.866, 8.888], [3.883, 5.871, 6.708], [1.753, 7.31, 5.99], [0.539, 8.138, 11.028], [6.962, 1.642, 11.937], [4.837, 0.15, 9.66], [9.83, 2.774, 5.688], [2.514, 5.866, 5.813], [5.71, 3.415, 8.161], [0.48, 1.277, 11.96], [1.813, 0.311, 12.014], [7.04, 8.724, 5.987], [6.715, 2.648, 13.116], [8.209, 8.546, 12.685], [8.46, 1.379, 8.169], [5.9, 3.304, 9.748], [8.277, 0.612, 12.013], [4.424, 7.41, 6.733], [8.982, 7.125, 12.863], [5.634, 8.903, 5.183], [7.086, 6.117, 10.777], [0.013, 2.858, 11.59], [9.16, 6.843, 7.526], [8.917, 5.226, 5.475], [3.731, 1.355, 9.699], [7.923, 7.048, 9.741], [3.354, 1.25, 6.664], [6.888, 8.104, 7.509], [10.446, 7.149, 12.178], [7.098, 3.296, 5.892], [4.581, 2.198, 6.153], [8.854, 0.055, 7.319], [2.512, 0.378, 13.461], [5.664, 0.607, 12.11], [1.863, 7.658, 7.61], [8.058, 5.964, 12.113], [5.757, 6.817, 11.283], [5.451, 9.945, 10.979], [8.114, 7.74, 5.24], [8.931, 1.13, 23.575], [1.399, 4.546, 18.494], [2.662, 4.838, 19.978], [6.122, 1.128, 23.625], [8.932, 4.633, 23.572], [7.969, 6.147, 17.888], [1.192, 2.879, 21.813], [3.687, 8.129, 23.576], [2.475, 8.034, 19.881], [5.579, 5.955, 18.281], [1.576, 1.141, 17.971], [10.226, 9.877, 23.202], [6.032, 8.922, 16.533], [3.863, 6.398, 19.379], [3.682, 1.135, 23.571], [8.615, 8.571, 17.423], [7.559, 1.13, 22.102], [4.938, 8.236, 19.165], [3.723, 6.378, 21.616], [0.532, 4.296, 16.443], [8.938, 8.131, 23.575], [0.147, 2.582, 18.455], [8.424, 3.539, 17.657], [3.679, 4.633, 23.576], [6.121, 4.628, 23.626], [3.717, 2.886, 21.616], [6.631, 7.727, 18.114], [4.976, 6.38, 23.202], [9.419, 8.596, 15.577], [2.311, 4.631, 22.1], [2.059, 9.785, 15.322], [9.233, 6.275, 19.537], [0.986, 8.278, 18.442], [6.442, 2.88, 21.812], [10.229, 6.38, 23.197], [3.633, 3.651, 13.065], [8.202, 1.17, 19.99], [0.328, 1.506, 16.192], [-0.145, 4.585, 19.864], [8.968, 2.878, 21.618], [4.486, 2.001, 17.346], [8.963, 3.031, 19.598], [7.559, 4.63, 22.101], [3.694, 9.838, 19.497], [8.971, 9.878, 21.618], [0.872, 4.63, 23.623], [7.579, 8.153, 19.848], [8.832, 9.826, 19.355], [0.872, 1.129, 23.629], [6.128, 8.131, 23.627], [6.445, 9.879, 21.81], [4.971, 2.88, 23.2], [2.724, 2.912, 17.897], [3.039, 8.293, 14.87], [6.447, 6.381, 21.815], [4.979, 9.878, 23.2], [1.195, 9.88, 21.813], [3.722, 9.876, 21.619], [2.474, 9.673, 17.772], [8.972, 6.381, 21.615], [4.851, 0.652, 18.619], [2.314, 8.131, 22.102], [2.308, 1.13, 22.102], [2.316, 0.845, 19.855], [7.784, 4.634, 19.984], [1.198, 6.382, 21.808], [10.083, 8.168, 19.845], [10.222, 2.878, 23.202], [0.754, 8.266, 16.364], [7.564, 8.13, 22.103], [0.878, 8.128, 23.625], [0.056, -0.256, 18.453], [6.834, -0.07, 16.34], [1.354, 3.798, 11.436], [2.76, 6.114, 17.758], [3.06, 1.011, 16.146], [8.895, 2.934, 15.305], [2.494, 4.706, 12.508], [7.932, 4.328, 13.923], [9.63, 1.205, 14.054], [4.487, 8.888, 11.725], [6.692, 4.805, 15.907], [7.532, 0.308, 17.786], [1.65, 5.175, 13.808], [5.755, 3.419, 17.965], [2.066, 6.468, 15.634], [9.045, 6.884, 14.452], [9.965, 2.991, 16.577], [6.875, 4.651, 17.516], [0.308, 6.358, 18.231], [8.114, 10.206, 15.168], [4.426, 1.644, 13.896], [5.75, 1.231, 15.821], [0.15, 9.718, 14.438]]}, "run_times": ["melt and quench of 2 cells with the learned potential PET-MAD, 64 runs (166 atoms): 2,355 to 5,177 s each on 4 vCPUs (AMD EPYC, Intel Xeon).", "r²SCAN relaxation, 128 runs (166 atoms): 123 to 894 s each on 16 vCPUs (AMD EPYC, Intel Xeon).", "HSE06 single point, 4 runs (166 atoms): 862 to 1,132 s each on 16 vCPUs (Intel Xeon)."]}